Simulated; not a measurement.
{"formula": "KMnCl2F", "space_group": "P4/mmm", "property": "electric field gradients and quadrupole couplings", "method": {"name": "r²SCAN+U (U = 1.7 eV on Mn)", "program": "dft", "known_error": "In our tests on 74 crystals, none a known magnet or with a U, 83 quadrupole couplings lay typically 10% from the measured ones, but small ones can be far off, and in four salts with nearly degenerate d orbitals Fe's Mössbauer splittings were mostly 1.6 to 3 times too large."}, "notes": ["The gradients are for atoms at rest. Vzz is the tensor's principal value of largest size. A coupling is the size of eQVzz/h, for the isotope's tabulated quadrupole moment Q (Stone, IAEA, INDC(NDS)-0833, 2021).", "The gradients are those of the magnetic state, whose order, uneven filling of the orbitals or slight distortion can give a site a gradient or an asymmetry that the structure's symmetry forbids. Where it makes a site's atoms differ, the largest is given. An NQR line leaves out the hyperfine field of that order, which would split it.", "The remaining notes are on the crystal's structure and ground state.", "In our tests on five chlorides and bromides, the gap in r²SCAN with a U was up to 1.5 eV too narrow. We have tested no fluoride, whose gap may be several eV too narrow.", "r²SCAN+U can choose the wrong magnetic order, or give one to a crystal that really has none."], "structure": {"cell": {"a": 5.158, "c": 4.075}, "sites": [["K", "1a", 0, 0, 0], ["Mn", "1d", 0.5, 0.5, 0.5], ["Cl", "2e", 0, 0.5, 0.5], ["F", "1c", 0.5, 0.5, 0]], "relaxed_in": "r²SCAN+U (U = 1.7 eV on Mn)", "starting_structure": "a calculated one, made by putting other elements into a structure from the Materials Project or the Crystallography Open Database and relaxing it with the learned potential PET-OMat"}, "values": {"sites": {"K": {"Vzz_1e21_V_per_m2": 0.22, "asymmetry": 0.0, "isotope": "39K", "quadrupole_coupling_size_MHz": 0.325, "highest_NQR_line_MHz": 0.163}, "Mn": {"Vzz_1e21_V_per_m2": -6.27, "asymmetry": 0.0, "isotope": "55Mn", "quadrupole_coupling_size_MHz": 50.0, "highest_NQR_line_MHz": 15.0}, "Cl": {"Vzz_1e21_V_per_m2": 7.73, "asymmetry": 0.33, "Vzz_axis": "at right angles to c (towards a neighbouring Mn)", "isotope": "35Cl", "quadrupole_coupling_size_MHz": 15.3, "highest_NQR_line_MHz": 7.78}, "F": {"Vzz_1e21_V_per_m2": 8.74, "asymmetry": 0.0}}}, "ground_state": {"method": "r²SCAN+U", "program": "dft", "energy_above_hull_meV_per_atom": 11, "magnetic_order": "antiferromagnetic"}, "notes_on_the_results": {"notes": ["By Löwdin's projections, Cl's p orbital along the axis of Vzz holds 1.84 electrons, and the two across it 1.95 each on average. These counts move charge from anions to cations, so they compare only between sites with like neighbours, and to about 0.03 electron. In our tests an imbalance of under 0.2 electron followed the gradient poorly."]}, "run_times": {"this_property": ["r²SCAN+U single point with electric field gradients (10 atoms, 192 k-points, spin-polarised): 29 s on 4 vCPUs (Intel Xeon).", "r²SCAN+U single point (10 atoms, 192 k-points, spin-polarised): 33 s on 4 vCPUs (Intel Xeon).", "Together these used 4.1 vCPU-minutes."]}}